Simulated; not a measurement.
{"formula": "Ca3Nd2PuN6", "space_group": "C2/m", "property": "magnetic ground state among collinear orders", "method": {"name": "r²SCAN", "program": "our DFT code", "known_error": "On compounds of Ce, Yb and the actinides in our tests, it told rightly whether a magnet has a net moment or is an antiferromagnet in 29 of 41, and gave moments to 30 of 43 that have no magnetic order."}, "notes": ["The moments are spins alone, and a site's is that within a sphere whose radius is about 0.4 of its atom's shortest bond.", "A label such as N1 counts that element's sites, in the structure's order.", "Nd is calculated as trivalent, with its 4f electrons held in the core, so their moment and levels are left out. Its PAW file is pslibrary's, regenerated with an added f projector that was set by agreement with VASP.", "A partly filled 5f shell has several states in r²SCAN, and a calculation can end in one that is up to 0.1 eV per atom above the lowest, with another gap and another ranking of the magnetic orders.", "The moments on plutonium are the spins alone, without the orbital moment, which opposes the spin and is usually as large or larger. The real moments on plutonium, and their order, may be quite different, or they may vanish.", "r²SCAN puts the filled 5f levels of plutonium too high and the empty ones too low, so the real gap may be much wider than r²SCAN's. Spin–orbit coupling, which is left out, splits the 5f bands of plutonium, and may change the band gap markedly."], "caution": "Some of these results are doubtful; see the notes after them.", "values": {"magnetic_order_without_4f_moments": "ferromagnetic", "kind_of_order_is_decided_in_this_method": false, "net_moment_without_4f_moments_μB_per_formula_unit": 2.0, "magnetisation_without_4f_moments_T": 0.12, "site_moments_without_4f_moments_μB": {"Pu": 2.32, "N1": -0.15, "N2": -0.1}, "list_of_orders": [{"order": "parallel spins", "energy_meV_per_magnetic_atom": 0}, {"order": "spins opposed in all of the Pu–Pu pairs at 6.08 Å, none at 6.14 Å and none at 6.15 Å", "energy_meV_per_magnetic_atom": 0.4}, {"order": "spins opposed in none of the Pu–Pu pairs at 6.08 Å, half at 6.14 Å and 1/4 at 6.15 Å", "energy_meV_per_magnetic_atom": 2.9}, {"order": "spins opposed in all of the Pu–Pu pairs at 6.08 Å, none at 6.14 Å and all at 6.15 Å", "energy_meV_per_magnetic_atom": 4.7}]}, "structure": {"cell": {"a": 6.135, "b": 10.666, "c": 6.077, "beta": 109.77}, "sites": [["Ca", "2a", 0, 0, 0], ["Ca", "4g", 0, 0.3344, 0], ["Nd", "4h", 0, 0.1699, 0.5], ["Pu", "2d", 0, 0.5, 0.5], ["N", "4i", 0.2874, 0, 0.71], ["N", "8j", 0.2297, 0.3472, 0.7314]], "relaxed_in": "r²SCAN", "starting_structure": "a calculated one from the Alexandria database"}, "ground_state": {"method": "r²SCAN", "program": "our DFT code", "energy_above_hull_meV_per_atom": 27}, "notes_on_the_results": {"notes": ["By their coarse meshes of k-points, the list's energies can be several meV off.", "The magnetic order is undecided, since the lowest states are too close to rank with confidence. One of them has opposed spins and no net moment, and the values are for another.", "This is the lowest state found from eight collinear starts. The list's distances and energies, per Pu, are from rougher runs with fewer k-points, on the structure relaxed from parallel spins. With the full k-points, and relaxed only where that promised a gain, the best other state lies 0.5 meV per Pu higher. The gap depends on the order: in r²SCAN and on the same k-points, another state, with opposed spins and no net moment, has a gap that is 0.09 eV wider. The list leaves out further states, from +5.0 up.", "Its bands and formation energy have no values with spin–orbit coupling, since VASP, which has to add it for this crystal, doesn't find our DFT code's gap, or its lack of one."]}}